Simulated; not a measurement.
{"formula": "Hf5ZrRu6", "space_group": "Cmmm", "property": "electric field gradients and quadrupole couplings", "method": {"name": "r²SCAN", "program": "dft", "known_error": "In our tests on 74 crystals, 83 quadrupole couplings of various elements lay typically 10% from the measured ones, and within 25% four times in five, though small ones can be far off."}, "notes": ["Spin–orbit coupling is left out, which can move the gradients at and beside Hf. In our tests it moved some heavy elements' by next to nothing, and Bi's in Bi₂Se₃ by over half."], "caution": "Some of these results are doubtful; see the notes after them.", "values": {"sites": null}, "structure": {"cell": {"a": 4.575, "b": 13.727, "c": 6.468}, "sites": [["Hf", "2a", 0, 0, 0], ["Hf", "4i", 0, 0.3333, 0], ["Hf", "4j", 0, 0.3328, 0.5], ["Zr", "2d", 0, 0, 0.5], ["Ru", "4l", 0, 0.5, 0.2489], ["Ru", "8n", 0, 0.1671, 0.2494]], "relaxed_in": "r²SCAN", "starting_structure": "a calculated one from the Alexandria database"}, "ground_state": {"method": "r²SCAN", "program": "dft", "energy_above_hull_meV_per_atom": 0, "magnetic_order": "none"}, "notes_on_the_results": {"notes": ["The gradients are for atoms at rest. Vzz is the tensor's principal value of largest size, in 10²¹ V/m², and η its asymmetry. C_Q is the size of eQVzz/h, for ¹⁷⁷Hf, which has spin 7/2 and Q = +3370 mb (Stone, IAEA, INDC(NDS)-0833, 2021). A site's number counts its element's sites in the structure's order. None is given as a value, since a gradient at Hf didn't settle.", "The gradient at Hf1 didn't settle, since its Vzz of about −0.44 changes by 0.17 on a coarser mesh of k-points.", "The gradient at Hf2 didn't settle, since its Vzz of about +0.22 changes by 0.32 on a coarser mesh of k-points.", "The gradient at Hf3 didn't settle, since its Vzz of about +0.10 changes by 0.31 on a coarser mesh of k-points.", "Vzz at other sites: Zr +0.16, Ru1 +0.66, Ru2 +0.39. Vzz at Zr and Ru2 is unsure, since it changes much with the k-points.", "At another element's site that isn't called unsure, a coarser mesh of k-points may change the gradient by up to a quarter, or by 0.04 × 10²¹ V/m² where it is small."]}, "run_times": {"this_property": ["r²SCAN single point with electric field gradients (12 atoms, 900 k-points): 22 s on 16 vCPUs (AMD EPYC).", "r²SCAN single point with electric field gradients (12 atoms, 432 k-points): 59 s on 4 vCPUs (Intel Xeon).", "Together these used 9.8 vCPU-minutes."]}}